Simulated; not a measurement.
{"title": "the first reaction of F₂ near the Si–H end group's bond of (*Si)(*SiH)₂SiH, on Si(110), with one H on each top Si atom", "sort": "an etchant's first reaction at a bond", "process": "chemical etching, by neutral molecules or atoms in a vacuum, with no ions, light or solvent", "equation": "the surface + F₂(g) → F (on a further H77) + F (on a further Si53), with the surface's Si53–H77 parted, which frees HF", "notation": "A star marks an atom that is bound to the rest of the solid, a dot a dangling bond, and (g) one molecule or atom in the gas.", "surface": "Si(110), with one H on each top Si atom.", "molecules": ["F₂, fluorine"], "method": {"slab": "The slab was cut from the bulk crystal, with 5 atomic layers and an H-capped back. The lowest layer and its H are held. For this record DFT relaxed all but the 24 held atoms of the slab's 84 (Si₆₀H₂₄), in a periodic cell of 11.53 by 10.87 Å at 90° (1.25 nm²) that is 25 Å high. The cell's sides and the held atoms' places were set beforehand, with our DFT code, another plane-wave PAW code.", "dft": "Plane-wave PAW DFT in VASP 6.6.1, with a cutoff of 500 eV, a 2×2 mesh of k-points shifted from Γ by 0.5 and 0.5 of a step, Gaussian smearing of 0.01 eV and a dipole correction. Each gas is one molecule in a box, at the same cutoff. The PAW datasets are VASP's F_GW_new, H_GW and Si, whose projectors are applied in real space on slabs. Structures were converged on r²SCAN+rVV10's own forces, to 0.03 eV/Å unless a doubt says otherwise, by our optimiser, in which a learned potential only chooses the next point. Each energy is then a single point from a fresh start, with its total moment held at a whole number. Where a closed shell on a slab had orbitals that polarise easily, or a narrow gap, a start with opposed moments was tried too, and a triplet if that won, if the gap was narrow or, in r²SCAN+rVV10, if one atom had filled and empty levels close together. A molecule with a small gap was tried at other total moments. Other methods began from r²SCAN+rVV10's moments, and on a slab kept an open shell's total. The lowest state is given, and that search can miss a lower one. The values in HSE06-D3(BJ), rev-vdW-DF2 and RPBE are such single points on r²SCAN+rVV10's structures, and not those methods' own minima or saddles. RPBE has no dispersion term, so can put a state that dispersion binds, as it does a large adsorbed molecule, far too high. Short launches in RPBE start each run, seed its spins, and print the charges of r²SCAN+rVV10's orbitals, which they then hold still. Their energies and forces, of which VASP can warn, aren't used. HSE06's exact exchange is on VASP's coarser grid (PRECFOCK = Fast), which by an estimate puts about 1% of such cases off by 0.02 to 0.05 eV, or over 10% of a small value.", "search": "Paths were searched with the potential PET-MAD (PET-MAD-S 1.6, learned from r²SCAN without spin), with D3(BJ) added. From 3 choices of reacting atoms it relaxed 80 poses with the bonds half made, tried to climb from 16 of them to saddles, and drove the bonds from 10 other starts, and found 10 paths, repeats included. The choices were of these sorts: end on; side on. One of the lowest paths was then tried in DFT. A lower path, or another reaction altogether, may exist. Any barrier between the gas and the path's start wasn't searched for in DFT. Beside those counts, a second search from 40 new starts, with another learned potential, offered DFT no further path. Paths that begin after some other reaction were refused.", "zero_point_terms": "They are harmonic, from the vibrations of 9 atoms at and around the reacting bonds, with all the others held. DFT's are from central differences of 0.03 Å, which soften the turning of an X–H, so that a free H₂'s or HF's reads up to about 200i cm⁻¹. "}, "known_errors": ["Where 17 saddles from the same search were set against experiments, mostly for small molecules on silicon and metals, r²SCAN+rVV10's energy from the gas was off by 0.38 eV on average (70% of their mean size), and too low in 16. Against seven measured activation energies of eliminations from silanes, halodisilanes and germanes in the gas, r²SCAN+rVV10 with zero-point terms was off by 0.18 eV on average (8%), and missed our mark on the changes between like reactions (0.28 eV off, or about 100% of their mean size). On those molecules ωB97M-V (7%) and CCSD(T) (5%) met our marks. The highest step of one atom's removal didn't predict the measured activation energies of eight whole etches of Si and SiO₂, and missed our mark. Three of those, all by halogens or their atoms, had a stage for which no path to a stable product was found, and the other five were off by 0.8 eV on average (about 80%). These checks, and any counts of repeated searches, are from calculations in our DFT code, another code. The quickest 26 of 28 steps that were searched afresh in both codes had the same sort of outcome, though in one a search found only a part of the path. Their r²SCAN+rVV10 barriers and other energies differed by a mean 0.018 eV (under 2%), and by at most 0.05 eV but for two reaction energies (0.13 and 0.28 eV), whose searches probably found different products. The other 2 weren't compared.", "In a random 44 steps with a whole barrier, a harder search from another seed moved that by a mean 0.04 eV (3%), and lowered no highest saddle by over 0.05 eV, but in two it found only a barrier 0.3 or 0.5 eV (5 or 48%) higher. Of eight with a partial or stray path, it lowered one by 1.05 eV (75% of those barriers' mean). Of 11 with no barrier, it gave a saddle in one. ", "Energies are electronic ones, extrapolated to no smearing, with no zero-point, thermal or entropy terms and no spin–orbit coupling. They hold for this slab and coverage, and the slab's size wasn't varied for this case.", "Only this bond was searched, so the etchant may react more easily at another. "], "doubts": ["Some of these results are doubtful; see the notes after them."], "reacting_bonds": {"mechanism_searched": "A search for the cleavage of just this bond found no path from the whole etchant and surface. So this one asked only for one F–F bond's parting beside it, and the equation tells what followed. A further try then did find a path for that cleavage, which has a record of its own.", "how_the_search_began": "side on", "bonds_to_break": ["F85–F86"], "pairs_that_the_search_drew_together": ["Si49–F85", "H73–F86"], "bonds_free_to_break_or_stay": ["Si49–H73"]}, "outcome": "No barrier was found along this path. DFT followed it downhill to the reacted state. It starts 0.06 eV below the reactants apart, with the gas's nearest atom 2.8 Å from one of the surface's.", "values": [{"quantity": "barrier from the path's start to its end", "definition": "No saddle was found, in r²SCAN+rVV10. The other methods didn't test that.", "eV": {"r²SCAN+rVV10": 0.0}}, {"quantity": "reaction energy", "definition": "The energy of the path's end less that of the reactants apart. It's negative where the step releases energy. The product is the minimum in which this path ends, and may not be the lowest.", "eV": {"r²SCAN+rVV10": -6.96, "HSE06-D3(BJ)": -6.91, "rev-vdW-DF2": -6.68, "RPBE": -6.34}}], "states": {"about": "All of these are r²SCAN+rVV10's, unless a key names another method. An atom's number is its place in the cell, and a bonded neighbour is any atom within about 1.3 times the sum of the covalent radii, which at a saddle can be a mere contact. Energies count from the surface before the step, with any arriving gas far away. Stiff vibrations are the harmonic ones above 1300 cm⁻¹, of the atoms around the reacting bonds alone. A slab's gap and edges are those of the whole thin slab at its k-points, surface states and underside included, so they aren't the material's own. Those points omit Γ, so they can overstate even the slab's gap, and serve only to compare states. Where a molecule has no bound empty level, its LUMO is a state of its box. The dipole is the whole cell's, and is positive where its positive end is on top. Bader's charges are left out where their basins were doubtful, and on a slab with covalent bonds between like atoms, where their signs can mislead. Hirshfeld's are on another scale, and are usually several times smaller. ", "in_order": [{"state": "the surface before the step", "is": "a minimum", "lengths_Å": {"Si49–H73": 1.49}, "stiff_vibrations_per_cm": [2145, 2145, 2150], "bonded_neighbours_Å": {"Si49": "H73 1.49, Si56 2.34, Si58 2.34, Si46 2.35", "H73": "Si49 1.49"}, "hirshfeld_charges_e": {"Si49": 0.07, "H73": -0.07}, "gap_eV": {"r²SCAN+rVV10": 2.07, "HSE06-D3(BJ)": 2.51}, "band_edges_from_the_vacuum_eV": {"r²SCAN+rVV10": {"highest_filled": -5.31, "lowest_empty": -3.23}, "HSE06-D3(BJ)": {"highest_filled": -5.54, "lowest_empty": -3.03}}, "dipole_e_Å": 0.0}, {"state": "the arriving gas", "is": "a molecule of F₂", "lengths_Å": {"F85–F86": 1.4}, "bonded_neighbours_Å": {"F85": "F86 1.40", "F86": "F85 1.40"}, "hirshfeld_charges_e": {"F85": 0.0, "F86": 0.0}, "homo_lumo_gap_eV": {"r²SCAN+rVV10": 4.66, "HSE06-D3(BJ)": 7.13}}, {"state": "the path's start", "is": "no minimum, but the point from which DFT's free relaxation began, as the potential's search placed it", "energy_eV": -0.06, "lengths_Å": {"F85–F86": 1.41, "Si49–F85": 3.79, "H73–F86": 2.77, "Si49–H73": 1.49}}, {"state": "the path's end", "is": "a minimum", "energy_eV": -6.96, "lengths_Å": {"F85–F86": 2.63, "Si49–F85": 6.42, "H73–F86": 3.8, "Si49–H73": 1.49}, "stiff_vibrations_per_cm": [2150, 2151, 2156], "bonded_neighbours_Å": {"Si49": "H73 1.49, Si58 2.34, Si56 2.34, Si46 2.35", "H73": "Si49 1.49", "F85": "H77 0.93", "F86": "Si53 1.65"}, "hirshfeld_charges_e": {"Si49": 0.07, "H73": -0.06, "F85": -0.22, "F86": -0.15}, "gap_eV": {"r²SCAN+rVV10": 2.08, "HSE06-D3(BJ)": 2.51}, "dipole_e_Å": -0.32, "other_bonds_since_the_reactants": "Si53–F86 and H77–F85 formed, and Si53–H77 parted"}]}, "structures": {"about": "Positions in Å of the reacting groups and the atoms that hold them, with the vacuum along +z. The minima and saddles are r²SCAN+rVV10's. The slab is periodic in its plane, so two bonded atoms may be printed a cell apart.", "the path's start": "Si46 5.77 2.72 12.95; Si49 5.77 4.07 14.86; Si53 1.93 4.08 14.87; Si56 3.85 5.42 14.87; Si58 7.69 5.42 14.87; H73 5.77 3.18 16.05; H77 1.93 3.21 16.09; F85 5.17 4.20 18.60; F86 6.15 3.21 18.80", "the path's end": "Si46 5.77 2.72 12.96; Si49 5.77 4.08 14.87; Si53 1.93 4.11 14.82; Si56 3.86 5.44 14.87; Si58 7.69 5.43 14.87; H73 5.76 3.21 16.09; H77 0.81 3.41 17.39; F85 0.11 3.77 17.89; F86 1.97 3.13 16.14"}, "notes_on_the_results": {"doubts": ["By the path's end, Si53–H77 parted too. The search didn't ask for that, and the energies include it."]}, "run_times": ["search for the step's paths with the learned potential PET-MAD and D3(BJ), 2 runs (86 atoms): 1,263 to 3,976 s each on 16 vCPUs (AMD EPYC).", "starts for a second search with the learned potential PET-MAD and D3(BJ), 2 runs (86 atoms): 223 to 339 s each on 8 vCPUs (AMD EPYC).", "searches for saddles and their ends with a learned potential, and not DFT, 2 runs (86 atoms): 120 to 256 s each on one shared H100.", "search for the lowest product with the learned potential PET-MAD and D3(BJ) (86 atoms): 181 s on 16 vCPUs (AMD EPYC).", "first guesses at the step's saddles with the learned potential PET-MAD and D3(BJ) (86 atoms): 319 s on 16 vCPUs (AMD EPYC).", "relaxations with a learned potential, and not DFT (84 atoms): 16 s on one shared H100.", "checks of the proposed structures with the learned potential PET-MAD and D3(BJ) (86 atoms): 27 s on 8 vCPUs (AMD EPYC).", "search for open lines to the bond with the learned potential PET-MAD and D3(BJ) (86 atoms): 914 s on 16 vCPUs (AMD EPYC).", "single points of a molecule or a capped cluster in HSE06-D3(BJ), ωB97M-V, r²SCAN+rVV10, in a triple-zeta basis, in PySCF, 5 runs (2 to 16 atoms): 8 to 131 s each on 8 vCPUs (AMD EPYC, Intel Xeon).", "CCSD(T) of a molecule or a capped cluster in a triple-zeta basis, with MP2 in a quadruple-zeta one, in PySCF, 5 runs (2 to 16 atoms): 6 to 294 s each on 8 vCPUs (AMD EPYC, Intel Xeon)."]}